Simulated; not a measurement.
{"formula": "AgAlSnS4", "space_group": "Imma", "property": "orbital make-up of the electronic states", "method": {"name": "r²SCAN, with Löwdin's projections of the states", "program": "our DFT code", "known_error": "In our tests on 61 crystals, our DFT code and VASP agreed within 0.05 eV on a centre and 1 point on a share nine times in ten, but another choice of orbitals often changes a share by 10 to 60% of itself, and typically moves a centre by 0.1 eV, or by 0.3 for an early metal's d and 0.7 for a metal's p."}, "notes": ["Our DFT code projects the states on free atoms' orbitals, made orthogonal by Löwdin's method, and our own script averages over energy, so counts and shares are approximate.", "A shell's centre is the mean energy of the middle 80% of its filled states, over all its element's atoms, and its marks are the means around their 10% and 90% points. Its count includes its share of the bonds, so a formally empty shell has one too.", "Energies are from the valence-band top, and states are counted down to −12 eV, or −17 for Al 3p, Sn 5s, Sn 5p and S 3p. A shell may have gaps between its marks, so its centre is a mean and needn't be a level. Weight in a distant band can pull a mark far out, and the centre too.", "The shares of the highest filled and the lowest empty state are means over any states that are degenerate with them. Those within 0.3 eV can differ, since a flatter band nearby can outweigh that state.", "The rest of the states lies in shells that aren't named, such as most elements' outer s, or in no orbital, as between the atoms. Most metals' empty p shells aren't projected on, so their neighbours' counts and shares take in part of that weight.", "These states are calculated without spin–orbit coupling, which would split Sn 5p.", "The remaining notes are on the crystal's structure and ground state.", "r²SCAN puts Cu's and Ag's filled d levels too high, so such a compound's gap is typically 0.6 to 1.1 eV too narrow, and can close."], "structure": {"cell": {"a": 7.29, "b": 7.561, "c": 10.482}, "sites": [["Ag", "4e", 0, 0.25, 0.6427], ["Al", "4c", 0.25, 0.25, 0.25], ["Sn", "4a", 0, 0, 0], ["S", "8h", 0, 0.0339, 0.243], ["S", "8i", 0.24, 0.25, 0.015]], "relaxed_in": "r²SCAN", "starting_structure": "a calculated one from the Alexandria database"}, "values": {"filled_shells": {"Ag 4d": {"electrons_per_atom": 9.8, "centre_eV": -2.91, "lower_mark_eV": -4.3, "upper_mark_eV": -0.9}, "Al 3p": {"electrons_per_atom": 1.7, "centre_eV": null, "lower_mark_eV": null, "upper_mark_eV": -2.0}, "Sn 5s": {"electrons_per_atom": 1.2, "centre_eV": -7.95, "lower_mark_eV": -13.9, "upper_mark_eV": -4.8}, "Sn 5p": {"electrons_per_atom": 1.9, "centre_eV": null, "lower_mark_eV": null, "upper_mark_eV": -2.1}, "S 3p": {"electrons_per_atom": 4.7, "centre_eV": -2.83, "lower_mark_eV": -5.7, "upper_mark_eV": -0.6}}, "shares_within_0.3_eV_of_the_valence_band_top_percent": {"S 3p": 72, "Ag 4d": 23, "Al 3p": 1, "Sn 5p": 1, "the rest": 4}, "shares_within_0.3_eV_of_the_conduction_band_bottom_percent": {"S 3p": 45, "Sn 5s": 35, "Ag 4d": 4, "Sn 5p": 1, "the rest": 15}, "shares_of_the_highest_filled_state_percent": {"S 3p": 72, "Ag 4d": 24, "Al 3p": 1, "the rest": 3}, "shares_of_the_lowest_empty_state_percent": {"S 3p": 41, "Sn 5s": 36, "Ag 4d": 4, "the rest": 19}}, "ground_state": {"method": "r²SCAN", "program": "our DFT code", "energy_above_hull_meV_per_atom": 17, "magnetic_order": "none"}, "notes_on_the_results": {"notes": ["Part of Al 3p lies far down, among the s bands, which pull its lower mark down to −13.4 eV, and can pull its centre too, which comes out at −6.93 eV, so neither is given as a value.", "Part of Sn 5p lies far down, among the s bands, which pull its lower mark down to −13.2 eV, and can pull its centre too, which comes out at −6.00 eV, so neither is given as a value."]}, "run_times": {"this_property": ["Our DFT code, r²SCAN single point with density of states (14 atoms, 5×5×5 k-mesh, 10×10×10 k-mesh for the density of states): 20 s on 16 vCPUs (AMD EPYC)."]}}